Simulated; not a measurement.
{"fragment": "cyclo[CCHCHCHCH]", "formula": "C5H4", "covered_by": "Si*, 16 in the cell, or 15.3 a nm²", "face": "δ-Ni₂Si(100)", "about": "Part of a network of reactions for the thermal atomic layer deposition of Ni2Si on itself. The slab was cut from the crystal at rev-vdW-DF2's lattice (a = 5.016, b = 3.715, c = 7.040 Å), and is 6.9 Å thick, with its lowest 44% of atoms held and Ni outermost. In rev-vdW-DF2 it had the lowest surface energy, by only 1 to 3%, of 57 endings of 9 low-index faces that aren't polar, each in its smallest cell, at chemical potentials midway between those of the film's equilibria with its two neighbouring solids. In rev-vdW-DF2's tests of this slab with Cl, CO and an adatom, a finer k-mesh than the energies' moved an energy of adsorption by up to 0.007 eV (0.5%), a wider cell (where the site was the same) by 0.009 eV (0.7%), and more held layers by 0.07 eV (5.0%), where the percentages are of those energies' mean size. The film is taken to be this form of the crystal, though it may grow in another, or be amorphous.", "method": "Plane-wave PAW DFT in our DFT code. rev-vdW-DF2 made the structures and vibrations, from starts that learned potentials proposed, and r²SCAN+rVV10, optB88-vdW and RPBE are single points on those structures. optB88-vdW is close kin to rev-vdW-DF2, so their agreement shows little. RPBE has no dispersion, so it binds large fragments too weakly, to the slab and to each other. A star marks what is adsorbed. Energies are electronic, with no zero-point energy unless they say so. PET-MAD ran with D3 dispersion. The slab is Ni48Si24, with its lowest 32 atoms held, in a cell of 1.05 nm² by 27.5 Å, with a dipole correction. Its k-mesh is 2×2 shifted for structures and 3×3 for energies, which are extrapolated from a Gaussian smearing of 0.2 eV. Each energy had a search for lower electronic states. rev-vdW-DF2's also tested for a magnet, and the other methods have spin only where it found one. In a bond or a structure the slab's atoms are marked (s) and the layer's (l), and z is from the slab's highest atom under the layer alone. Atoms count as bonded within 1.22 times the sum of their covalent radii plus 0.1 Å, and hollows of different stacking aren't told apart. Wavenumbers are with the slab held still, so by the reduced mass the stretch of a bond to one of its atoms is too low, by up to about half where that atom is much the lighter. The layer is held still too, so the stretch of a heavy atom's bond to one of its light atoms can be several times too low. The layer serves as the surface. Its atoms stay near their places in the lowest arrangement found in which all touch the slab, and none of the slab's moves by over about 1.8 Å. Each energy is taken against that layer alone. Whatever the equation names is added to the whole layer. Whether such a layer would form, or last at a process's temperature, isn't tested here.", "the_layer_alone_in_rev-vdW-DF2": {"copies_by_their_bonds": {"Si to 3 Ni and 2 Si": 5, "Si to 1 Ni": 4, "Si to 2 Ni": 3, "Si to 2 Ni and 1 Si": 2, "Si to 3 Ni and 3 Si": 1, "Si to 3 Ni": 1}, "contacts_of_bonding_length_between_copies": {"Si–Si": 23}}, "known_errors": ["Against 9 binding energies of H, O and small molecules on Ru, Rh and Ir, derived from measurements, the mean absolute error was 0.33 eV (29% of the mean size) in rev-vdW-DF2, 0.49 (43%) in r²SCAN+rVV10, 0.33 (29%) in optB88-vdW and 0.29 (25%) in RPBE. In rev-vdW-DF2, all of them were too strong. RPBE's error is mostly that of NH₃ and two alkanes, which it binds too weakly or not at all. In rev-vdW-DF2, 7 differences between them of over 0.2 eV (0.61 on average) were 25% off, and 100% had the right sign. So rev-vdW-DF2 missed our pass mark (0.2 eV and 25%, with differences under 50% off and 85% right in sign). Trends between faces are barely tested. No measured case had a halogen, a precursor or a large ligand, or was on Mo or a compound.", "That check is of clean faces. Among spectators only two values were checked, water's binding among O on Ru and CO's barrier to burning among O on Rh (with 0.44 of a layer, against the measured 0.5), and the mean absolute error was 0.18 eV (20% of the mean size) in rev-vdW-DF2, 0.33 (37%) in r²SCAN+rVV10, 0.18 (21%) in optB88-vdW and 0.27 (30%) in RPBE. These are too few for a pass.", "A lower arrangement may exist. A fragment that is no step's reactant has seldom had such a start.", "Of 161 random states and tops on covered faces, a search twice as long from another seed found one lower by over 0.1 eV for 29 (18%), by 1.12 eV at most, and only a higher one for 25. It found one for 1 of the 2 that had none.", "In 14 random cases with no spin in the narrower cells, VASP's r²SCAN+rVV10 gave the saddles' heights over their two ends within 0.008 eV of this program's on average (1.0% of their mean size), and 0.04 eV at worst."], "search": "The learned potential PET-MAD relaxed 112 starts, and then 96 changes to the lowest. Another learned potential relaxed the lowest again, with more starts. DFT relaxed 5 of the proposed structures.", "reaction": "5 CH4(g) → cyclo[CCHCHCHCH]* + 8 H2(g)", "its_energy_eV": {"covered": {"rev-vdW-DF2": 5.62, "r²SCAN+rVV10": 6.32, "optB88-vdW": 5.57, "RPBE": 6.92, "range": "1.35 eV, 22% of their mean size (0.75 eV without RPBE)", "signs": "agree"}, "clean": {"rev-vdW-DF2": 5.41, "r²SCAN+rVV10": 5.96, "optB88-vdW": 5.52, "RPBE": 6.96}}, "rise_from_the_clean_face_eV": {"rev-vdW-DF2": 0.21, "r²SCAN+rVV10": 0.36, "optB88-vdW": 0.06, "RPBE": -0.04, "range": "0.40 eV, 239% of their mean size (0.30 eV without RPBE)", "signs": "differ, but only by RPBE's"}, "in_rev-vdW-DF2": {"bonded": "C to 2 Si; C to 1 Si", "bonded_on_the_clean_face": "C to 2 Ni; C to 1 Ni (×4)", "bonds_to_the_slab_Å": {"C1–Si(l)": [1.88, 2.38], "C8–Si(l)": [1.94]}, "own_bonds_Å": {"C1–C2": 1.39, "C2–H3": 1.09, "C2–C4": 1.44, "C4–H5": 1.09, "C4–C6": 1.37, "C6–H7": 1.09, "C1–C8": 1.5, "C6–C8": 1.46, "C8–H9": 1.1}, "bader_charge_e": -1.3, "bader_charges_e": {"C1": -0.79, "C2": -0.03, "H3": 0.04, "C4": -0.03, "H5": 0.04, "C6": -0.05, "H7": 0.05, "C8": -0.59, "H9": 0.06}, "work_function_eV": {"the_layer_alone": 4.84, "with_it": 4.55}, "structure_Å": "C1 0.00 0.00 3.65; C2 -0.63 0.67 4.68; H3 -1.63 0.44 5.07; C4 0.18 1.77 5.12; H5 -0.08 2.46 5.93; C6 1.31 1.84 4.35; H7 2.13 2.54 4.45; C8 1.26 0.76 3.36; H9 2.18 0.19 3.16; Si(l) -0.81 -1.14 2.40; Si(l) 0.49 1.17 1.63"}, "run_times": ["a search for a fragment's layers with the learned potential PET-MAD (97 atoms): 3,870 s on 16 vCPUs (AMD EPYC).", "anneals by molecular dynamics, and relaxations with a learned potential, and not DFT (88 atoms): 92 s on one shared H100.", "relaxations with a learned potential, and not DFT, 2 runs (88 to 97 atoms): 1 to 40 s each on one shared H100.", "rev-vdW-DF2 relaxation of a slab in our DFT code, 10 runs (88 to 97 atoms): 44 to 554 s each on 16 vCPUs (AMD EPYC, Intel Xeon).", "rev-vdW-DF2 single point on a slab in our DFT code, with a search for lower electronic states, 4 runs (88 to 97 atoms): 26 to 641 s each on 16 vCPUs (AMD EPYC, Intel Xeon).", "a search for a fragment's poses with the learned potential PET-MAD (97 atoms): 955 s on 16 vCPUs (Intel Xeon).", "r²SCAN+rVV10 single point on a slab in our DFT code, with a search for lower electronic states, 2 runs (88 to 97 atoms): 171 to 220 s each on 16 vCPUs (AMD EPYC).", "optB88-vdW single point on a slab in our DFT code, with a search for lower electronic states, 2 runs (88 to 97 atoms): 74 to 98 s each on 16 vCPUs (Intel Xeon).", "RPBE single point on a slab in our DFT code, with a search for lower electronic states, 2 runs (88 to 97 atoms): 87 to 110 s each on 16 vCPUs (Intel Xeon).", "rev-vdW-DF2 force constants of an adsorbate by finite differences in our DFT code, 2 runs (97 atoms): 843 to 1,708 s each on 16 vCPUs (Intel Xeon)."]}